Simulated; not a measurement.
{"formula": "YIn7", "space_group": "Fm-3m", "property": "plasma frequency and Fermi velocity", "method": {"name": "r²SCAN", "program": "The DFT code and BoltzTraP2 26.3.1", "known_error": "In our tests on 28 metals, its plasma frequencies missed the measured ones by 13% in the median and were mostly too high, most of all in the magnets Fe and FeSn, at 1.7 and 2.6 times the measured."}, "notes": ["BoltzTraP2 interpolated the bands from 4495 irreducible k-points. The sums over the Fermi surface are at 300 K, without spin–orbit coupling. The plasma frequency is Drude's, unscreened. All electrons are taken to have one mean free path λ, which isn't calculated. Correlations that make electrons heavier are left out."], "structure": {"cell": {"a": 9.37}, "sites": [["Y", "4a", 0, 0, 0], ["In", "4b", 0.5, 0.5, 0.5], ["In", "24d", 0, 0.25, 0.25]], "relaxed_in": "r²SCAN", "starting_structure": "a calculated one from the Alexandria database"}, "values": {"plasma_frequency_eV": 6.47, "rms_fermi_velocity_1e5_m_per_s": 9.38, "resistivity_times_mean_free_path_1e-16_ohm_m2": 12.0}, "ground_state": {"method": "r²SCAN", "program": "dft", "energy_above_hull_meV_per_atom": 52, "magnetic_order": "none"}, "notes_on_the_results": {"notes": ["On their own k-mesh, these sums have 0.47 states per eV and atom at the Fermi level."]}, "run_times": {"this_property": ["r²SCAN single point with band energies, 3 runs (8 atoms, 6×6×6 k-mesh): from 8 s (bands at 20 k-points) to 16 s (bands at 104 k-points) on 4 vCPUs (AMD EPYC), summing to 39 s.", "r²SCAN single point with band energies, 11 runs (8 atoms, 6×6×6 k-mesh): from 13 s (bands at 249 k-points) to 50 s (bands at 2,248 k-points) on 16 vCPUs, summing to 4.3 min.", "BoltzTraP2, band interpolation and Boltzmann transport, 6 runs (8 atoms): from 13 s (4 bands, 20 irreducible k-points) to 55 s (5 bands, 1,661 irreducible k-points) on 4 vCPUs (Intel Xeon), summing to 2.4 min.", "BoltzTraP2, band interpolation and Boltzmann transport (8 atoms, 5 bands, 4,495 irreducible k-points): 4.2 min on 32 vCPUs (Intel Xeon).", "Together these used 3.6 vCPU-hours."]}}